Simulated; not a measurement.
{"formula": "Na2GeP2", "space_group": "Ibam", "property": "refractive index and optical absorption", "method": {"name": "r²SCAN by independent particles, moved to HSE06's gap, without excitons, local fields, phonons or spin–orbit coupling", "program": "dft", "known_error": "In our tests on 54 crystals with direct gaps over 1.2 eV, it missed the refractive index measured below the gap by 3% on average, while Abbe numbers were about a quarter too high, and absorption near the edge was often only half the measured."}, "notes": ["The onsets share the error of HSE06's gap. In our tests on 150 semiconductors to which it gave 1 to 4 eV, HSE06 missed the measured gap by 0.3 eV on average, and was up to about 1 eV too narrow in ionic ones.", "Coordinates of k are in the reciprocal axes of the conventional cell."], "caution": "Some of these results are doubtful; see the notes after them.", "structure": {"cell": {"a": 6.568, "b": 11.237, "c": 6.258}, "sites": [["Na", "8j", 0.1408, 0.359, 0], ["Ge", "4a", 0, 0, 0.25], ["P", "8j", 0.1943, 0.1061, 0]], "relaxed_in": "r²SCAN", "starting_structure": "a calculated one, made by putting other elements into a structure from the Materials Project or the Crystallography Open Database and relaxing it with the learned potential PET-OMat"}, "values": {"refractive_index_at_long_wavelengths": 2.59, "electronic_permittivity": 6.73, "refractive_index_at_589_nm": 3.0, "refractive_index_at_589_nm_by_polarisation": {"along a": 2.87, "along b": 2.84, "along c": 3.28}, "birefringence_at_long_wavelengths": 0.397, "birefringence_at_589_nm": 0.439, "abbe_number": null, "onset_of_direct_absorption_at_1_per_μm_eV": 2.15, "onset_above_band_gap_eV": 0.69, "onset_of_direct_absorption_at_10_per_μm_eV": 2.51, "direct_absorption_at_589_nm_per_μm": 0.63, "efficiency_of_an_ideal_solar_cell_0.5_μm_thick_by_direct_absorption_percent": 13.6}, "ground_state": {"method": "r²SCAN", "program": "dft", "energy_above_hull_meV_per_atom": 33, "magnetic_order": "none"}, "notes_on_the_results": {"notes": ["Every transition is moved up by 0.55 eV, which makes the least direct gap 1.73 eV, as in HSE06. The band gap in HSE06 is 1.46 eV, and without phonons nothing is absorbed between the two.", "The transition across r²SCAN's least direct gap, at the zone-boundary point k = (0, 1, 0), is forbidden or nearly so: its Kane energy 2|p|²/m is under 0.01 eV. The first transition at that point whose mean Kane energy is 1 eV or more lies 2.10 eV higher.", "Direct absorption that is under 1 per μm, but can still matter in a thick piece, begins at the least direct gap of 1.73 eV.", "Some polarisation reaches 1 per μm at 2.10 eV, and at 2.20 eV all of them do, a spread of 0.10 eV. By axis, it is first reached at 2.20 eV along a, 2.10 eV along b and 2.20 eV along c.", "Up to 9 eV, the mean ε₂, smoothed by 0.1 eV, has peaks of 3.5 at 2.7 eV, 11 at 4.4 eV and 11 at 5.5 eV.", "Light of 589 nm lies above the direct gap, so the index there is the real part of a complex one, which we haven't tested and which can change fast with the wavelength. The mean index rises by 0.3577 from 656 to 486 nm, for an Abbe number of 5.6, which doesn't count, since the crystal absorbs at or near those wavelengths.", "Sunlight (AM1.5G) offers 30.4 mA/cm² above the band gap of 1.46 eV, of which a film 500 nm thick on a mirror, with no reflection at its front, absorbs 12.9 by direct transitions. With only the radiative loss of a perfect absorber with that gap, a film's efficiency would be 13.6%.", "The remaining notes are on the crystal's structure and ground state.", "At its size, the gap in r²SCAN is typically 20 to 40% too narrow, by our tests, and can be under half the real one."]}, "run_times": {"this_property": ["HSE06 single point with band energies (10 atoms, 75 k-points, bands at 5 k-points): 44 s on 16 vCPUs (Intel Xeon).", "r²SCAN single point with independent-particle optics (10 atoms, 144 k-points, 36-point k-mesh for the optics, 86 bands, k·p interpolation between the k-points): 75 s on 4 vCPUs (Intel Xeon).", "r²SCAN single point with independent-particle optics (10 atoms, 144 k-points, 1 k-point for the optics, 16 empty bands): 23 s on 4 vCPUs (Intel Xeon).", "Together these used 18 vCPU-minutes."]}}